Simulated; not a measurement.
{"material": "amorphous SiO₂/largely crystalline HfO₂ with an oxide layer of 75% Tc and 25% Na", "family": "dipole layers between amorphous silica and largely crystalline hafnia", "design": {"dopant": "Na", "codopant": "Tc", "share": 75}, "added_cations_1e14_per_cm2": {"Na": 1.81, "Tc": 5.44}, "method": "Learned potentials made this structure. NEP89 quenched the two films, and PET-MAD relaxed them, and then, with every mass set to 25 u, melted the middle of the stack at 5000 K, held it at 3200 K for 4.5 ps, cooled it to 1400 K in 9 ps and then to 100 K, and relaxed it. r²SCAN at 500 eV (PAW, Γ point, dipole correction) then relaxed it for up to 12 steps, towards 0.12 eV/Å. Atoms tagged 0 stayed where the potentials put them, and those tagged 2 moved as one body. The undoped stacks' and crystalline oxides' values were calculated beforehand in the DFT code, with the same PAW files. A threshold shift is the vacuum step of a blank, which is the same stack with a layer of HfO₂, less this stack's. In trials with Tc alone, no chain of bonds joined the silica to the hafnia in 8 of 11 cells. The shift of such a cell is that of two separate faces with the oxide between them, and not of a bonded gate stack.", "check_against_measurements": "This method missed its check: for six elements, differences between mean shifts were 0.32 V off, where 0.25 was allowed and predicting no change gives 0.44. That supports a large change's direction, and not its size. The other quantities are unchecked. No measured shift was compared for Na. No measured shift was compared for Tc.", "limits": "There is no silicon channel, gate metal or fixed charge, and the layer was put at the interface by hand. The potentials have no explicit long-range electrostatics. PET-MAD's energies favour large dipoles more than r²SCAN's do, so it probably exaggerates differences between layers. The slab's free faces can set its gap. The melt's height is fixed by an assumed volume for each oxide, which the added thickness mostly repeats.", "note": "This is one small glass. Its step scatters from glass to glass by 0.6 to 1.2 V, depending on the layer, so only the mean of many is a prediction. A state's shares are as the DFT code divides it among the atoms, and another division would give other shares.", "zero_of_the_shifts": "The blank only adds HfO₂ to HfO₂, which should shift nothing, yet its vacuum step lies 0.26 ± 0.05 V from that of the stack with no layer, for an unknown cause. So the zero of these shifts is unsure by about that much, and those from the blank were mostly more negative than the measured ones.", "left_out_of_the_mean_because": "the gap was under 0.2 eV", "r2SCAN": {"vacuum_step_hafnia_less_silica_eV": -2.25, "slab_gap_eV": 0.03, "highest_filled_state_shares": {"O": 0.93, "Si": 0.04, "Hf": 0.0, "Tc": 0.01, "Na": 0.02}, "lowest_empty_state_shares": {"O": 0.47, "Si": 0.0, "Hf": 0.02, "Tc": 0.5, "Na": 0.0}, "threshold_shift_V": 0.388, "largest_force_left_eV_per_angstrom": 0.932, "dopants": {"Na": {"effective_coordination_number": 3.14, "oxygen_bond_angstrom": 2.276, "share_of_its_oxygens_on_Si": 0.57, "share_of_its_oxygens_on_Hf": 0.0}, "Tc": {"effective_coordination_number": 3.88, "oxygen_bond_angstrom": 1.72, "share_of_its_oxygens_on_Si": 0.0, "share_of_its_oxygens_on_Hf": 0.35}}, "Si_O_Si_bridges": 47, "oxygens_on_one_Si": 2, "O_O_bonds": 0}, "structure_from_the_learned_potentials": {"cell_angstrom": [10.5, 10.5, 31.0], "elements": "O O O O Si O Si O O O O O Si O O Si Si Si O Si Si O O O Si O Si O O Si O O O Si O O O O O Si Si O O Si O O O O O Si Si O O O O O O Si Si O Si O O O Si Si O O Si O O Si O Hf Hf O O O O O O O O O O O O Hf O O Hf Hf O O O Hf Hf O O Hf O Hf Hf O Hf Hf Hf Hf O O Hf O Hf O O O O O O O O O O Hf O O O O Hf Hf Hf Hf O O O O Hf O Hf O O Hf O O Tc O Na O O O O O Tc O O O Tc O Tc O Na O O O O O O O O O Tc Tc O O", "tags": "010011110010000101000110111100010010000011101100100010111111000110101101212112222211122112221222111211121121112222121111211121222112122222212111111111111111111111111111111111", "positions_angstrom": [[7.958, 3.794, 7.51], [3.14, 8.699, 10.642], [5.118, 6.359, 5.21], [9.864, 5.05, 5.959], [2.925, 9.66, 9.402], [0.666, 3.114, 9.582], [3.25, 4.457, 10.748], [6.038, 8.399, 9.914], [9.252, 0.925, 7.662], [0.346, 1.408, 5.528], [4.594, 3.95, 11.484], [6.62, 9.999, 7.524], [1.799, 3.466, 8.473], [5.679, 4.941, 7.299], [5.818, 0.955, 5.351], [0.654, 8.19, 11.817], [1.825, 1.175, 6.206], [6.05, 7.468, 11.241], [1.164, 7.209, 6.417], [4.845, 2.131, 5.902], [5.746, 4.946, 5.666], [6.341, 3.625, 9.566], [7.137, 3.587, 12.0], [1.703, 10.051, 6.212], [0.612, 3.291, 11.179], [3.45, 5.624, 17.568], [8.578, 6.945, 12.076], [6.232, 5.901, 10.85], [5.318, 7.782, 7.54], [0.31, 5.913, 6.991], [3.46, 8.271, 5.865], [1.947, 4.097, 11.64], [8.858, 8.914, 8.691], [5.643, 9.071, 8.473], [2.167, 0.458, 9.998], [2.117, 8.838, 8.29], [7.311, 4.863, 5.201], [4.976, 3.59, 5.15], [1.847, 2.175, 7.494], [2.095, 8.552, 6.692], [9.564, 7.574, 9.298], [0.896, 9.776, 12.06], [7.507, 0.511, 9.777], [9.296, 1.217, 6.032], [9.852, 7.754, 12.648], [3.169, 3.78, 9.266], [4.357, 10.012, 8.791], [9.771, 6.56, 8.016], [8.724, 6.758, 10.444], [6.4, 3.652, 7.983], [5.002, 7.804, 5.94], [8.697, 2.614, 5.456], [0.407, 7.929, 10.211], [8.28, 0.032, 5.483], [10.07, 0.29, 10.018], [8.883, 2.983, 13.876], [3.289, 6.057, 10.54], [8.798, 0.07, 9.008], [8.576, 4.002, 12.742], [1.928, 7.351, 12.4], [6.719, 10.214, 5.887], [3.318, 1.574, 5.628], [5.481, 2.404, 7.412], [9.748, 3.994, 11.576], [0.835, 0.453, 10.942], [8.514, 4.124, 6.014], [0.732, 1.802, 11.856], [6.064, 8.851, 5.262], [6.105, 4.308, 10.993], [7.263, 7.889, 12.224], [1.253, 4.799, 7.723], [3.261, 7.362, 11.487], [6.306, 2.441, 24.026], [8.9, 9.45, 21.752], [7.771, 2.438, 25.419], [10.16, 9.459, 20.225], [10.157, 3.993, 22.015], [1.053, 5.941, 24.03], [1.054, 9.445, 24.026], [1.056, 2.444, 24.036], [9.029, 9.454, 23.829], [3.817, 7.695, 25.785], [5.825, 4.334, 18.363], [2.378, 4.278, 22.023], [2.389, 7.707, 22.014], [6.623, 4.186, 25.848], [3.78, 9.455, 23.83], [1.044, 0.561, 20.418], [7.258, 2.511, 20.204], [3.816, 4.193, 25.796], [5.193, 7.689, 24.32], [7.776, 5.938, 25.418], [5.782, 1.998, 15.576], [1.378, 7.694, 25.838], [9.032, 2.442, 23.837], [5.187, 0.691, 24.318], [6.121, 4.212, 20.521], [6.076, 0.549, 18.392], [6.396, 0.089, 13.744], [10.437, 0.694, 24.321], [4.887, 0.752, 22.202], [6.072, 7.581, 20.298], [3.588, 9.4, 21.718], [6.629, 7.689, 25.844], [3.508, 5.992, 21.751], [5.956, 0.901, 20.472], [7.776, 9.442, 25.415], [3.376, 2.483, 21.764], [10.18, 0.786, 22.114], [1.814, 2.501, 20.33], [2.526, 5.941, 25.415], [6.303, 9.44, 24.03], [2.524, 2.442, 25.424], [9.063, 4.193, 25.792], [10.113, 5.996, 20.331], [1.372, 0.691, 25.848], [4.807, 5.938, 20.233], [8.307, 3.429, 17.676], [2.411, 0.64, 21.925], [1.408, 0.134, 15.533], [9.063, 0.69, 25.794], [10.17, 7.728, 22.196], [4.91, 4.2, 22.189], [8.684, 5.984, 21.683], [6.62, 0.691, 25.844], [0.424, 7.36, 15.577], [3.814, 0.694, 25.792], [1.375, 4.195, 25.85], [10.441, 7.694, 24.317], [8.72, 2.412, 21.668], [0.939, 7.709, 20.484], [10.44, 4.19, 24.324], [7.643, 7.87, 21.638], [9.03, 5.944, 23.833], [9.068, 7.695, 25.786], [3.783, 5.939, 23.832], [2.524, 9.446, 25.414], [3.78, 2.446, 23.838], [5.188, 4.187, 24.324], [7.308, 5.884, 20.182], [6.304, 5.937, 24.033], [0.988, 4.393, 20.503], [4.946, 7.656, 22.14], [7.621, 0.521, 21.636], [5.127, 5.72, 17.539], [10.463, 2.098, 16.662], [10.462, 1.539, 14.192], [8.56, 0.676, 17.622], [6.452, 9.707, 16.213], [2.126, 6.01, 20.171], [7.466, 8.98, 19.136], [5.697, 7.281, 18.178], [9.77, 2.743, 18.058], [4.695, 2.484, 20.247], [3.871, 0.777, 14.115], [2.746, 2.365, 16.436], [10.026, 7.433, 16.992], [1.698, 0.567, 18.296], [5.302, 0.52, 14.966], [9.82, 1.933, 19.733], [7.209, 1.204, 11.758], [0.622, 7.704, 18.345], [9.204, 5.984, 17.205], [7.653, 4.179, 21.99], [8.402, 5.617, 12.969], [5.108, 9.469, 20.318], [2.209, 9.363, 20.181], [8.838, 8.712, 16.87], [0.345, 4.048, 18.476], [5.601, 5.642, 15.937], [7.326, 10.017, 17.71], [2.444, 0.742, 16.725], [4.711, 7.522, 12.179], [4.004, 10.405, 16.558]]}, "structure_after_r2SCAN": {"cell_angstrom": [10.5, 10.5, 31.0], "elements": "O O O O Si O Si O O O O O Si O O Si Si Si O Si Si O O O Si O Si O O Si O O O Si O O O O O Si Si O O Si O O O O O Si Si O O O O O O Si Si O Si O O O Si Si O O Si O O Si O Hf Hf O O O O O O O O O O O O Hf O O Hf Hf O O O Hf Hf O O Hf O Hf Hf O Hf Hf Hf Hf O O Hf O Hf O O O O O O O O O O Hf O O O O Hf Hf Hf Hf O O O O Hf O Hf O O Hf O O Tc O Na O O O O O Tc O O O Tc O Tc O Na O O O O O O O O O Tc Tc O O", "tags": "010011110010000101000110111100010010000011101100100010111111000110101101212112222211122112221222111211121121112222121111211121222112122222212111111111111111111111111111111111", "positions_angstrom": [[7.958, 3.794, 7.51], [3.138, 8.718, 10.65], [5.118, 6.359, 5.21], [9.864, 5.05, 5.959], [2.92, 9.664, 9.399], [0.667, 3.118, 9.584], [3.244, 4.471, 10.736], [6.043, 8.425, 9.918], [9.252, 0.925, 7.662], [0.346, 1.408, 5.528], [4.597, 3.986, 11.471], [6.62, 9.999, 7.524], [1.799, 3.466, 8.473], [5.679, 4.941, 7.299], [5.818, 0.955, 5.351], [0.645, 8.198, 11.81], [1.825, 1.175, 6.206], [6.035, 7.476, 11.23], [1.164, 7.209, 6.417], [4.845, 2.131, 5.902], [5.746, 4.946, 5.666], [6.342, 3.608, 9.573], [7.134, 3.63, 12.006], [1.703, 10.051, 6.212], [0.605, 3.295, 11.18], [3.642, 6.299, 17.519], [8.568, 6.98, 12.069], [6.236, 5.924, 10.799], [5.318, 7.782, 7.54], [0.31, 5.913, 6.991], [3.46, 8.271, 5.865], [1.952, 4.088, 11.633], [8.858, 8.914, 8.691], [5.643, 9.071, 8.473], [2.14, 0.462, 9.974], [2.117, 8.838, 8.29], [7.311, 4.863, 5.201], [4.976, 3.59, 5.15], [1.847, 2.175, 7.494], [2.095, 8.552, 6.692], [9.565, 7.57, 9.295], [0.908, 9.779, 12.047], [7.494, 0.524, 9.709], [9.296, 1.217, 6.032], [9.832, 7.8, 12.645], [3.172, 3.778, 9.263], [4.357, 10.012, 8.791], [9.771, 6.56, 8.016], [8.723, 6.771, 10.446], [6.4, 3.652, 7.983], [5.002, 7.804, 5.94], [8.697, 2.614, 5.456], [0.404, 7.934, 10.205], [8.28, 0.032, 5.483], [10.027, 0.3, 10.05], [8.878, 3.104, 13.959], [3.255, 6.069, 10.516], [8.814, 0.057, 8.98], [8.57, 4.041, 12.756], [1.912, 7.346, 12.388], [6.719, 10.214, 5.887], [3.318, 1.574, 5.628], [5.481, 2.404, 7.412], [9.746, 3.994, 11.594], [0.823, 0.459, 10.94], [8.514, 4.124, 6.014], [0.731, 1.805, 11.854], [6.064, 8.851, 5.262], [6.112, 4.339, 10.981], [7.239, 7.904, 12.218], [1.253, 4.799, 7.723], [3.245, 7.366, 11.476], [6.348, 2.826, 24.094], [8.927, 9.808, 21.812], [7.812, 2.823, 25.486], [10.232, 9.817, 20.316], [10.197, 4.401, 22.093], [1.094, 6.326, 24.097], [1.095, 9.83, 24.094], [1.097, 2.829, 24.104], [9.07, 9.839, 23.896], [3.859, 8.08, 25.853], [5.909, 4.841, 18.39], [2.433, 4.675, 22.112], [2.447, 8.11, 22.07], [6.665, 4.571, 25.916], [3.822, 9.84, 23.897], [1.073, 0.954, 20.52], [7.293, 2.892, 20.266], [3.857, 4.578, 25.863], [5.235, 8.074, 24.387], [7.817, 6.323, 25.485], [5.764, 1.976, 15.475], [1.42, 8.079, 25.906], [9.073, 2.827, 23.904], [5.229, 1.076, 24.386], [6.184, 4.606, 20.564], [6.294, 0.794, 18.429], [6.96, 0.355, 13.638], [10.479, 1.079, 24.388], [4.952, 1.15, 22.252], [6.16, 7.974, 20.459], [3.639, 9.808, 21.77], [6.67, 8.074, 25.912], [3.572, 6.381, 21.814], [6.012, 1.281, 20.514], [7.817, 9.828, 25.483], [3.446, 2.868, 21.828], [10.21, 1.152, 22.201], [1.885, 2.888, 20.45], [2.567, 6.326, 25.483], [6.344, 9.825, 24.097], [2.566, 2.827, 25.491], [9.105, 4.578, 25.86], [10.184, 6.374, 20.367], [1.413, 1.076, 25.915], [4.884, 6.354, 20.298], [8.495, 3.801, 17.966], [2.471, 1.024, 22.016], [1.478, 0.474, 15.612], [9.104, 1.075, 25.861], [10.234, 8.096, 22.258], [4.963, 4.587, 22.234], [8.768, 6.342, 21.752], [6.662, 1.076, 25.912], [0.565, 8.019, 15.6], [3.855, 1.079, 25.859], [1.416, 4.58, 25.918], [10.482, 8.079, 24.384], [8.749, 2.786, 21.738], [1.018, 8.098, 20.562], [10.481, 4.576, 24.392], [7.699, 8.213, 21.822], [9.072, 6.329, 23.9], [9.109, 8.08, 25.853], [3.824, 6.324, 23.9], [2.566, 9.831, 25.481], [3.822, 2.831, 23.905], [5.229, 4.572, 24.391], [7.386, 6.28, 20.27], [6.346, 6.322, 24.101], [1.059, 4.773, 20.601], [4.99, 8.05, 22.227], [7.664, 0.902, 21.694], [5.319, 6.275, 17.567], [10.393, 2.498, 16.6], [10.477, 1.65, 14.189], [8.822, 0.797, 17.764], [6.64, 9.842, 16.293], [2.198, 6.386, 20.246], [7.674, 9.369, 19.465], [5.934, 7.788, 18.299], [9.975, 3.062, 18.132], [4.748, 2.86, 20.285], [4.384, -0.105, 14.368], [2.796, 2.722, 16.524], [10.23, 7.72, 17.016], [1.298, 1.187, 18.402], [5.877, 0.407, 14.934], [9.849, 2.348, 19.875], [6.93, 1.349, 11.557], [0.774, 8.063, 18.37], [9.737, 6.121, 17.023], [7.694, 4.554, 22.047], [8.396, 5.656, 12.955], [5.175, 9.85, 20.383], [2.272, 9.782, 20.218], [8.789, 8.74, 17.128], [0.61, 4.317, 18.509], [5.855, 6.232, 15.99], [7.56, 10.197, 17.904], [2.325, 1.156, 16.923], [4.697, 7.5, 12.165], [3.721, 10.728, 17.197]]}, "run_times": ["melt and quench of 2 cells with the learned potential PET-MAD, 64 runs (174 atoms): 2,402 to 5,936 s each on 4 vCPUs (AMD EPYC, Intel Xeon).", "r²SCAN relaxation, 128 runs (174 atoms): 200 to 1,229 s each on 16 vCPUs (AMD EPYC, Intel Xeon).", "HSE06 single point, 3 runs (174 atoms): 1,116 to 1,695 s each on 16 vCPUs (Intel Xeon)."]}